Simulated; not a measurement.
{"formula": "RhZn2Al", "space_group": "I4/mmm", "property": "electric field gradients and quadrupole couplings", "method": {"name": "r²SCAN", "program": "dft", "known_error": "In our tests on 74 crystals, 83 quadrupole couplings of various elements lay typically 10% from the measured ones, and within 25% four times in five, though small ones can be far off."}, "notes": ["The gradients are for atoms at rest. Vzz is the tensor's principal value of largest size. A coupling is the size of eQVzz/h, for the isotope's tabulated quadrupole moment Q (Stone, IAEA, INDC(NDS)-0833, 2021)."], "caution": "Some of these results are doubtful; see the notes after them.", "values": {"sites": {"Rh": {"Vzz_1e21_V_per_m2": -5.64, "asymmetry": 0.0}, "Zn": {"Vzz_1e21_V_per_m2": -2.9, "asymmetry": 0.0, "isotope": "67Zn", "quadrupole_coupling_size_MHz": 8.56, "highest_NQR_line_MHz": 2.57}, "Al": {"Vzz_1e21_V_per_m2": 2.94, "asymmetry": 0.0, "Vzz_axis": "along c", "isotope": "27Al", "quadrupole_coupling_size_MHz": 10.4, "highest_NQR_line_MHz": 3.12}}}, "structure": {"cell": {"a": 3.64, "c": 8.186}, "sites": [["Rh", "2a", 0, 0, 0], ["Zn", "4d", 0, 0.5, 0.25], ["Al", "2b", 0, 0, 0.5]], "relaxed_in": "r²SCAN", "starting_structure": "a calculated one from the Alexandria database"}, "ground_state": {"method": "r²SCAN", "program": "dft", "energy_above_hull_meV_per_atom": 52, "magnetic_order": "none"}, "notes_on_the_results": {"notes": ["By Löwdin's projections, Al's p orbital along the axis of Vzz holds 0.93 electrons, and the two across it 0.89 each on average. These counts move charge from anions to cations, so they compare only between sites with like neighbours, and to about 0.03 electron. In our tests an imbalance of under 0.2 electron followed the gradient poorly.", "At Rh and Zn, a coarser mesh of k-points may change the gradient by up to a quarter, or by 0.04 × 10²¹ V/m² where it is small."]}, "run_times": {"this_property": ["r²SCAN single point with electric field gradients (4 atoms, 21,296 k-points): 15 s on 16 vCPUs (AMD EPYC).", "r²SCAN single point with electric field gradients (4 atoms, 7,776 k-points): 24 s on 4 vCPUs (AMD EPYC).", "r²SCAN single point (4 atoms, 3,888 k-points): 19 s on 4 vCPUs (AMD EPYC).", "Together these used 6.9 vCPU-minutes."]}}